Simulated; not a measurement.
{"formula": "SrAu3Ge", "space_group": "P4/nmm", "property": "optical response and colour of a metal", "method": {"name": "r²SCAN", "program": "dft", "known_error": "In our tests on 21 metals, its reflectance near 633 nm missed the measured one by 4 percentage points in the median, but by 19 to 28 in copper, TiN and AuAl₂, and in an earlier test by 38 in VN."}, "notes": ["The spectrum is that of independent particles, without local fields or spin–orbit coupling. The free electrons' damping isn't calculated, but taken as 0.1 eV. The transitions between bands are smeared by 0.1 eV, and their lifetimes, which would smooth peaks and dips, are left out.", "A reflectance is a flat surface's at normal incidence, and the colour is that of its mirror reflection in daylight. They and ε are means over polarisations. The film is free-standing and has that mean ε, and the sunlight is AM1.5G. The sphere is far smaller than the wavelength, and a value for a range is a mean over photon energy.", "r²SCAN puts the filled d bands of Au too high, so any transitions from them begin too low, in a true metal by some tenths of an eV.", "The lowest plasmon is taken as the first energy at which ε₁ rises through zero with an ε₂ under 2, or under 5 if that zero is sharp. The strongest peak of energy loss can lie far higher. Over 8 eV ε₁ often grazes zero, so the plasmon can be many eV wide, and another zero could have counted. Its energy hasn't been tested against measurement."], "values": {"unscreened_plasma_energy_of_free_electrons_eV": 5.2, "least_unscreened_plasma_energy_over_polarisations_eV": 4.91, "polarisation_of_plasmon_and_onset": "along c", "lowest_plasmon_eV": 11.54, "interband_onset_eV": null, "reflectance_percent": {"450 nm": 53, "550 nm": 60, "633 nm": 61, "650 nm": 61}, "permittivity_at_633_nm": {"ε1": -7.6, "ε2": 18}, "interband_ε2": {"0.5 eV": 24, "0.75 eV": 23, "1 eV": 28, "1.25 eV": 22, "1.5 eV": 20, "2 eV": 17, "3 eV": 6.8, "5 eV": 4.6}, "plasmonic_quality_−ε1/ε2_at_633_nm": 0.42, "colour_CIELAB": {"L*": 82, "a*": -2, "b*": 7, "C*": 7}, "sunlight_absorbed_by_an_opaque_piece_percent": 38, "daylight_through_a_10_nm_film_percent": 30, "width_of_hyperbolic_range_eV": 0.0, "absorption_of_a_small_sphere_in_water_um2_per_um3": {"400 to 700 nm": 24, "700 to 1350 nm": 6.3}, "mean_interband_ε2_from_800_to_2500_nm": 24}, "structure": {"origin_choice": 2, "cell": {"a": 6.306, "c": 5.568}, "sites": [["Sr", "2a", 0.75, 0.25, 0], ["Au", "2c", 0.25, 0.25, 0.1756], ["Au", "4e", 0, 0, 0.5], ["Ge", "2c", 0.25, 0.25, 0.7309]], "relaxed_in": "r²SCAN", "starting_structure": "a measured one from the Crystallography Open Database"}, "ground_state": {"method": "r²SCAN", "program": "dft", "energy_above_hull_meV_per_atom": 0, "magnetic_order": "none"}, "notes_on_the_results": {"notes": ["The free electrons' plasma energy is 5.20 eV (4.9 across c and 5.7 along c). The plasmon is given for light polarised along c, where the crystal conducts best. That polarisation's ε₁ first rises through zero at 4.38 eV, but with an ε₂ of 4.6 that is too damped to count as a plasmon. With such a loss a zero counts only if its width is under a fifth of its energy, and this one's width is more than that energy. The lowest zero that is sharp, or has little loss, is the plasmon at 11.54 eV.", "Up to 8 eV, the mean ε₂ of the transitions between bands has a local peak of 8.5 at 3.6 eV. For light polarised along c, the ε₂ of the transitions between bands is already over 1 at 0.3 eV, the lowest energy that is looked at, so no onset is given. A clear window, in which it stays under 1 just above the plasmon, is looked for only where the plasmon lies under 5 eV.", "At 633 nm, by axis, ε is −4.8 + 18i across c and −13 + 18i along c. Depending on the polarisation, it reflects 58% across c and 69% along c, a contrast of 11 points.", "The absorption of a small sphere of it in water has no strong, clear peak between 0.5 and 5 eV, but rises to 81 μm² per μm³ by 5 eV. The sphere's plasmon needs ε₁ near −3.5 and a small ε₂.", "From 7.16 eV to 8 eV, the highest that is looked at, ε₁ is negative for one polarisation and positive for another, and that is the widest of several such stretches. But to count as hyperbolic it has to be larger in size than ε₂ in both, and no such range is 0.05 eV wide. Within that stretch it comes nearest at 7.60 eV, where ε is 0.46 + 3.1i across c and −0.59 + 3.1i along c."]}, "run_times": {"this_property": ["r²SCAN single point with independent-particle optics (10 atoms, 250 k-points, 73 empty bands): 29 min on 4 vCPUs (AMD EPYC)."]}}